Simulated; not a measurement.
{"film": "amorphous In–Ga–Zn oxide (In:Ga:Zn = 5:1:6)", "defect": "one added H", "method": "Plane-wave PAW DFT in VASP 6.6.1, with the potentials In_d, Ga_d_GW, Zn, O and H, at 450 eV, in a periodic amorphous cell of about 72 metal atoms, made self-consistent at the one k-point (¼, ¼, ¼). Each run begins with a rough one in PBEsol, which in a charged cell gives a BRMIX warning, as it starts from neutral atoms. Every run is a single point at a structure that r²SCAN relaxed in our DFT code, in a cell that a learned potential had quenched. A defect's structure is a minimum from a search about one site. It needn't be the lowest there, nor its charge the stable one. The cell has one defect for about 100 O, and a uniform background cancels any charge. Its O are matched to the perfect film's by the least movement, which also names any vacant site, and a distance from the defect is from the nearest of that site and its H. r²SCAN and LAK are meta-GGAs, and HSE06 is a screened hybrid. A shift is a core electron's binding energy, as XPS sees it, less its element's mean in the perfect cell. An initial-state shift has no hole, and is that of the depth of r²SCAN's 1s level, for the metals too. A shift with the hole comes from the cost in total energy of taking an electron from one atom's O 1s, In 3d, Ga 2p or Zn 2p shell and out of the cell, while the valence electrons relax, without spin, and the atoms and the other core electrons are held. That cost less the 1s level's depth is set against its mean over eight O, or two atoms of that metal, drawn at random from the perfect cell, and the difference is added to the initial-state shift. A defect's cell is aligned with the perfect one on the levels of the half of the atoms that lie furthest from the defect. The atoms described are any hydroxyl's O, the nearest metal to any H on metal and, where electrons are trapped, the nearby metal or pair of metals whose spheres gain most s electrons in r²SCAN. Beside an H, those must also match the metals that hold the electrons in our DFT code. If that leaves no O or no metal, the most changed one is added, which is that within 4 Å whose 1s level the defect moves most, up or down. In, Ga and Zn count as bonded to O within 2.65, 2.35 and 2.5 Å, and to H within 2.45, 2.2 and 2.25, and H to O within 1.3.", "film's_making": "The film is modelled by 7 cubic, periodic and stoichiometric cells of 162 atoms, with no surface and no hydrogen of their own. A learned potential cooled each from a melt, at 10 K/ps from 1,900 to 700 K, at no pressure. 1 more of this film's cells was dropped for beginning to crystallise. r²SCAN relaxed the cells to zero pressure, though a cube keeps a shear stress of about 1 GPa, and aged them: it put a vacancy (neutral, and +2) or a proton at each O, or a hydride beside each metal atom, relaxed, undid that and relaxed again, and kept any form that was over 0.04 eV lower with no O–O or metal–metal bond. A wider search can still find lower ones. A sputtered or ALD film isn't made so, and its structure may differ.", "known_errors": "An initial-state shift can have the wrong sign beside a defect: in our first 450 or so defects, r²SCAN's hole added 0.4 to 1.0 eV at a hydroxyl, and took 0.3 to 1.0 eV from a metal with trapped electrons, 0.2 ± 0.1 from a hydride's metal and 0.1 ± 0.2 from an O beside a vacancy. Beside a charged defect that was alone, with no free carriers, the shifts would be roughly 0.2 eV higher for each positive charge and lower for each negative one, which can be 100% of them, and that isn't added. The few drawn atoms leave the zero of the shifts with a hole unsure by about 0.04 eV, or 8% of a shift of 0.5 eV. In five defects' cells, a cutoff of 600 eV or four k-points moved r²SCAN's shifts by at most 0.01 eV, or 2% of their mean size. Between gases, such shifts were within about 5% of those of PySCF with all electrons, though each metal had only two or three gases. No larger cell was tried, and no second code has repeated a film.", "lab_check": "Against hydroxyls' measured O 1s shifts in eight crystalline hydroxides and oxyhydroxides, r²SCAN's were 14% (0.16 eV) off on average, mostly too small, which passes our bar of 25%. LAK's and HSE06's were 12% off. In amorphous InGaZnO₄, ZnGa₂O₄ and ZnAl₂O₄, seven separations of O 1s from a metal's line, less the same in that metal's own oxide, were 92% (0.23 eV) off in r²SCAN, which misses that bar, though the sources themselves scatter by 0.1 to 0.3 eV. The shifts of metal–metal bonds in GaSe and InSe had the right sign and were 33% too small, but are too few for a test. No shift at a vacancy or a hydride was checked.", "series": "XPS shifts: added H atoms in amorphous In–Ga–Zn oxide (In:Ga:Zn = 5:1:6)", "cell": {"name": "cell 4, site 151, from a search of the whole cell", "atoms_with_no_defect": "In30 Ga6 Zn36 O90", "side_Å": 12.75, "film's_density_g/cm³": 6.14}, "charge": "−1", "hydrogen_is": "a hydroxyl", "atoms_within_4_Å_of_the_defect_or_described_below,_by_their_numbers_in_this_cell,_xyz_in_Å": "H 162: 0.00 0.00 0.00; O 131: -0.61 0.67 -0.34; Zn 57: -1.17 -0.02 -2.17; Zn 41: 1.89 1.03 1.41; O 158: 1.97 -1.09 -1.37; Ga 30: 0.34 2.36 -1.26; O 122: 0.29 1.33 2.37; In 18: -1.26 -2.41 0.28; O 127: 1.89 1.97 -0.35; In 29: -1.27 2.14 1.32; Zn 48: -3.12 -0.17 0.05; O 97: 2.56 -0.90 1.66; O 84: -0.06 1.56 -2.86; O 151: -1.08 3.24 -0.43; In 26: 2.42 -2.45 0.22; In 12: 3.01 0.69 -1.66; O 138: 0.54 -3.53 -0.14; O 143: -3.07 0.15 -1.91; O 83: -3.09 1.20 1.48; O 142: -0.47 -1.23 -3.42; Zn 59: 0.20 0.03 3.73; Zn 67: 1.20 -2.06 -2.89", "about_this_form": ["Unlike most, this form came from a search of the whole cell, and its H lies within 3.5 Å of the site.", "In r²SCAN this form's highest filled level lies over the conduction edge or within 0.3 eV of it, so in a larger cell the band may take its electrons.", "Its H is bonded as at charge +1, and metals nearby trap the two further electrons. Except in Ga-rich films with no In, such forms nearly always lie over their site's form at +1 in HSE06, even with the Fermi level at the conduction edge.", "The film doesn't go back once this defect is undone, so its changes include a lasting rearrangement."], "atoms": [{"line": "O 1s of atom 131", "is": "a hydroxyl's O", "neighbours_(and_how_many_O_each_metal_has)": "Zn at 2.04 Å (4 O), Ga at 2.15 Å (5 O), In at 2.31 Å (5 O); H at 0.967 Å", "from_the_defect_Å": 0.97, "in_the_perfect_film": "Zn at 2.00 Å (4 O), In at 2.04 Å (4 O), Zn at 2.05 Å (4 O)", "moved_from_there_Å": 1.2, "initial-state_shift_in_r²SCAN_eV": 0.89, "of_which_the_change_from_the_perfect_film_eV": 0.6, "shift_with_the_hole_eV": {"r²SCAN": 1.55, "LAK": 1.66, "HSE06": 1.56}}, {"line": "In 3d of atom 18", "is": "a metal with a share of the trapped electrons", "neighbours": "O at 2.16, 2.23 and 2.29 Å; nearest metal Zn at 2.89 Å", "from_the_defect_Å": 2.73, "in_the_perfect_film": "O at 2.04, 2.09, 2.11 and 2.12 Å; nearest metal Zn at 3.28 Å", "moved_from_there_Å": 1.15, "s_electrons_gained_in_r²SCAN": 0.25, "initial-state_shift_in_r²SCAN_eV": 0.38, "of_which_the_change_from_the_perfect_film_eV": -0.22, "shift_with_the_hole_eV": {"r²SCAN": -0.24, "LAK": -0.23, "HSE06": -0.27}}], "other_atoms_within_4_Å": {"columns": "the atom (and its neighbours), its distance from the defect in Å, its initial-state shift in r²SCAN, and the change in that from the perfect film, in eV", "rows": ["Zn 57 (4 O) 2.46 0.12 0.13", "Zn 41 (4 O) 2.57 0.05 0.20", "O 158 (In2Zn) 2.63 0.00 0.16", "Ga 30 (5 O, was 4 O) 2.70 0.05 -0.16", "O 122 (InZn2) 2.73 -0.21 -0.08", "O 127 (InGaZn) 2.75 0.44 0.00", "In 29 (5 O, was 4 O) 2.82 -0.15 -0.12", "Zn 48 (3 O, was 4 O) 3.12 0.91 0.70", "O 97 (InZn3) 3.18 0.30 0.01", "O 84 (GaZn3) 3.26 0.04 -0.23", "O 151 (In2Ga) 3.44 -0.10 -0.36", "In 26 (5 O) 3.45 0.08 0.13", "In 12 (5 O) 3.51 0.12 0.15", "O 138 (In2Zn2) 3.58 0.30 -0.16", "O 143 (InZn3) 3.62 0.35 0.29", "O 83 (InZn3) 3.63 0.31 0.15", "O 142 (Zn4) 3.66 -0.16 0.00", "Zn 59 (4 O) 3.74 -0.27 -0.15", "Zn 67 (4 O) 3.74 -0.03 0.11"]}, "initial-state_shifts_in_r²SCAN_of_the_cell's_89_O_other_than_a_hydroxyl's": {"mean_change_from_the_perfect_film_of_the_10_within_4_Å_eV": -0.02, "greatest_eV": {"here": 0.81, "at_the_same_sites_in_the_perfect_film": 1.01}, "number_over_+0.8_eV": {"here": 1, "at_the_same_sites_in_the_perfect_film": 1}}, "rough_addition_to_the_shifts_beside_the_defect_if_it_were_alone,_with_no_background_or_free_carriers,_as_a_point_charge_in_the_film's_calculated_static_permittivity_eV": -0.2, "mean_seconds_for_one_hole_on_16_vCPUs,_with_the_last_two_starting_from_r²SCAN's_orbitals": {"the start in PBEsol": 222, "r²SCAN": 367, "LAK": 529, "HSE06": 2303}, "run_times": ["r²SCAN ground state, with core levels and field gradients, in VASP, 2 runs (162 to 163 atoms): 558 to 671 s each on 16 vCPUs (AMD EPYC).", "single points with a core hole in r²SCAN, then LAK, then HSE06, in VASP, 2 runs (163 atoms): 2,644 to 4,200 s each on 16 vCPUs (AMD EPYC, Intel Xeon).", "LAK ground state, with core levels and field gradients, in VASP (163 atoms): 531 s on 16 vCPUs (Intel Xeon).", "HSE06 ground state, with core levels and field gradients, in VASP (163 atoms): 2,573 s on 16 vCPUs (Intel Xeon)."]}